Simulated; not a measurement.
{"formula": "KLuGeSe3", "space_group": "P2_1/m", "property": "electric field gradients and quadrupole couplings", "method": {"name": "r²SCAN+rVV10", "program": "dft", "known_error": "In our tests on 74 crystals, 83 quadrupole couplings of various elements lay typically 10% from the measured ones, and within 25% four times in five, though small ones can be far off."}, "notes": ["The gradients are for atoms at rest. Vzz is the tensor's principal value of largest size. A coupling is the size of eQVzz/h, for the isotope's tabulated quadrupole moment Q (Stone, IAEA, INDC(NDS)-0833, 2021). A site's number counts its element's sites in the structure's order.", "Spin–orbit coupling is left out, which can move the gradients at and beside Lu. In our tests it moved some heavy elements' by next to nothing, and Bi's in Bi₂Se₃ by over half.", "The remaining notes are on the crystal's structure and ground state.", "The gap in r²SCAN+rVV10 is typically 20 to 30% too narrow, by our tests."], "values": {"sites": {"K": {"Vzz_1e21_V_per_m2": -1.21, "asymmetry": 0.19, "Vzz_axis": "at 44° to its shortest bond (to Se)", "isotope": "39K", "quadrupole_coupling_size_MHz": 1.77, "highest_NQR_line_MHz": 0.891}, "Lu": {"Vzz_1e21_V_per_m2": -0.98, "asymmetry": 0.63, "isotope": "175Lu", "quadrupole_coupling_size_MHz": 82.3, "highest_NQR_line_MHz": 16.9}, "Ge": {"Vzz_1e21_V_per_m2": -7.58, "asymmetry": 0.36, "isotope": "73Ge", "quadrupole_coupling_size_MHz": 35.9, "highest_NQR_line_MHz": 5.92}, "Se1": {"Vzz_1e21_V_per_m2": 25.3, "asymmetry": 0.08}, "Se2": {"Vzz_1e21_V_per_m2": 1.67, "asymmetry": 0.41}, "Se3": {"Vzz_1e21_V_per_m2": -19.2, "asymmetry": 0.78}}}, "structure": {"cell": {"a": 8.423, "b": 3.954, "c": 10.712, "beta": 108.95}, "sites": [["K", "2e", 0.2297, 0.25, 0.2766], ["Lu", "2e", 0.6341, 0.25, 0.1564], ["Ge", "2e", 0.1277, 0.25, 0.5558], ["Se", "2e", 0.1125, 0.25, 0.7801], ["Se", "2e", 0.6091, 0.25, 0.8931], ["Se", "2e", 0.6622, 0.25, 0.4271]], "relaxed_in": "r²SCAN+rVV10", "starting_structure": "a calculated one from the Open Quantum Materials Database"}, "ground_state": {"method": "r²SCAN+rVV10", "program": "dft", "energy_above_hull_meV_per_atom": 22, "magnetic_order": "none"}, "run_times": {"this_property": ["r²SCAN+rVV10 single point with electric field gradients (12 atoms, 120 k-points): 21 s on 16 vCPUs (Intel Xeon)."]}}